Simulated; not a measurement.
{"formula": "Zr4Rh7Ge6", "space_group": "Im-3m", "property": "electron–phonon coupling and superconductivity", "method": {"name": "Harmonic phonons and their coupling to the electrons by linear response in r²SCAN, without spin–orbit coupling, and then the isotropic Eliashberg equations, with an assumed μ* of 0.13, the conventional value (arXiv:cond-mat/9604124), which we take at the phonons' root mean square energy", "program": "dft", "known_error": "In our tests on 39 superconductors it gave 0.3 to 5.5 times the measured transition temperature, and typically 1.3 times, on 20 its λ was typically 1.5 times the value inferred from experiment, and a few metals that hardly superconduct, or don't, got transitions of up to 12 K."}, "notes": ["The mesh of phonons stands for a supercell 14 Å wide. The electrons' smearing of 0.4 eV, with which the phonons were calculated, can hide a weak charge-density wave. For the sums over the Fermi surface, the phonons and their coupling were interpolated onto a much denser mesh.", "A transition temperature of zero means that none was found down to 0.1 K."], "caution": "Some of these results are doubtful; see the notes after them.", "values": {"electron_phonon_coupling_lambda": 0.34, "lambda_by_the_element_that_moves": {"Zr": 0.09, "Rh": 0.16, "Ge": 0.09}, "three_lowest_branches_share_of_lambda_percent": 6, "most_strongly_coupled_share_of_the_zone_that_gives_half_of_lambda_percent": 42, "superconducting_temperature_K": 0.0, "superconducting_temperature_at_other_mu_star_K": {"0.10": 0.28, "0.16": 0}, "superconducting_temperature_anisotropic_K": 0.0, "sommerfeld_coefficient_with_phonon_enhancement_mJ_per_K2_per_mol_of_formula_units": 17, "states_of_both_spins_at_fermi_level_per_eV_per_atom": 0.32, "plasma_energy_eV": 2.1, "root_mean_square_fermi_speed_1e6_m_per_s": 0.29, "coupling_weighted_logarithmic_mean_phonon_energy_meV": 17, "coupling_weighted_root_mean_square_phonon_energy_meV": 19, "lambda_times_mean_square_phonon_energy_meV2": 130, "phonon_energy_below_which_half_of_lambda_lies_meV": 18, "highest_phonon_energy_meV": 36}, "structure": {"cell": {"a": 8.153}, "sites": [["Zr", "8c", 0.25, 0.25, 0.25], ["Rh", "2a", 0, 0, 0], ["Rh", "12d", 0.25, 0, 0.5], ["Ge", "12e", 0.3156, 0, 0]], "relaxed_in": "r²SCAN", "starting_structure": "a calculated one from the Alexandria database"}, "ground_state": {"method": "r²SCAN", "program": "dft", "energy_above_hull_meV_per_atom": 0, "magnetic_order": "none"}, "notes_on_the_results": {"notes": ["With an eighth of the points on the mesh for the Fermi surface, λ comes out 2% lower. The full mesh's density of states is within 3% of the converged one. The phonons' own mesh wasn't refined."]}, "run_times": {"this_property": ["r²SCAN single point, 2 runs (17 atoms): 7 s (32 k-points) and 12 s (7×7×7 k-mesh) on 4 vCPUs.", "r²SCAN relaxation (17 atoms, 6×6×6 k-mesh, 2 steps): 13 s on 4 vCPUs (AMD EPYC).", "r²SCAN DFPT electron–phonon coupling with its ground state, Boltzmann resistivity and Eliashberg equations (17 atoms, 4×4×4 k-mesh, 2×2×2 q-mesh, 12×12×12 fine k- and q-mesh): 26 min on 60 vCPUs (Intel Xeon).", "Together these used 26 vCPU-hours."]}}